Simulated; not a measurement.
{"formula": "Y2Zr", "space_group": "I4/mmm", "property": "altermagnetism and spin splitting", "method": {"name": "r²SCAN", "program": "dft", "known_error": "Its classing of a given order agreed with a second analysis for all 137 antiferromagnets in our tests, so it is as sure as the calculated order and structure."}, "notes": ["In the calculated order, spins are opposed in all of the Zr–Zr pairs at 3.46 Å and in none at 4.89 Å. The real crystal's pattern can be another.", "The remaining notes are on the crystal's structure and ground state.", "r²SCAN can give a metal moments that are too large, or that the real one lacks, and can choose the wrong order."], "caution": "The crystal's structure or ground state is in some doubt; see the notes after the results.", "structure": {"cell": {"a": 3.46, "c": 14.943}, "sites": [["Y", "4e", 0, 0, 0.346], ["Zr", "2a", 0, 0, 0]], "relaxed_in": "r²SCAN", "starting_structure": "a calculated one from the Alexandria database"}, "values": {"is_altermagnet": false, "largest_spin_moment_within_a_sphere_μB": 0.67}, "ground_state": {"method": "r²SCAN", "program": "dft", "energy_above_hull_meV_per_atom": 130, "magnetic_order": "antiferromagnetic"}, "notes_on_the_results": {"notes": ["It isn't an altermagnet, since a translation takes one spin's atoms to the other's, which makes the two spins' bands the same at every k-point. None of the orders that were searched is one.", "The remaining notes are on the crystal's structure and ground state.", "Another structure of this formula, one built by analogy with a form of Sc₂Zr, in space group C2/m, lies 35 meV per atom below the crystal."]}}